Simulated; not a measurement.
{"formula": "TlScS2", "space_group": "P6_3/mmc", "property": "lattice thermal conductivity", "of": {"temperature_K": 600}, "method": {"name": "the phonons' Boltzmann equation with three-phonon, four-phonon and isotope scattering, and wave-like tunnelling between branches, on forces from r²SCAN", "program": "The DFT code, phono3py 4.13 and FourPhonon 1.3, with our own scripts for the force constants", "known_error": "In our tests near 300 K, some in PBEsol, crystals that were too anharmonic for this method or had imaginary modes came out at 0.3 to 4 times the measured value."}, "notes": ["The crystal is taken as perfectly ordered, and any mixing of its elements on one kind of site, as in a solid solution, would usually lower the conductivity, and greatly if their masses differ widely.", "Wavevectors q are in the reciprocal axes of the conventional cell.", "The vibrations are calculated without spin–orbit coupling, which can shift them with such heavy atoms.", "The remaining notes are on the crystal's structure and ground state.", "With spin–orbit coupling a gap in r²SCAN is usually too narrow, so it needn't be nearer the real one than the gap without."], "caution": "Some of these results are doubtful; see the notes after them.", "structure": {"cell": {"a": 3.785, "c": 14.961}, "sites": [["Tl", "2c", "1/3", "2/3", 0.25], ["Sc", "2a", 0, 0, 0], ["S", "4f", "1/3", "2/3", 0.5945]], "relaxed_in": "r²SCAN", "starting_structure": "a calculated one from the Materials Project"}, "values": {"conductivity_W_per_m_K": null}, "ground_state": {"method": "r²SCAN", "program": "dft", "energy_above_hull_meV_per_atom": 0, "magnetic_order": "none"}, "notes_on_the_results": {"notes": ["The conductivity isn't settled, since at 600 K the calculated widths of its phonons are on average 11.9% of their frequencies, and we trust this perturbation theory only up to 8%. Without four-phonon scattering, whose calculated rates are unsure once they are so high, the mean width would be 5.0%. The fitted force constants give no imaginary phonon.", "The solution itself came to 1.11 W/(m K), as a mean over directions. That and the figures below may be far off, and count as no values. In our tests, crystals that were too anharmonic mostly came out at 0.4 to 0.9 times their measured conductivities, but CuI at 4 times. The force constants were fitted to the forces in 78 randomly displaced supercells, with Born charges found by perturbation theory with r²SCAN.", "By direction, the solution came to 1.40 W/(m K) in the plane of a and b, and 0.52 along c.", "The heat capacity is 1.75 MJ/(m³ K). In displacements as large as classical thermal motion's, the cubic forces are 27% of the harmonic ones. The strongest bonds set that figure, which says little of a loosely held atom. Over all the modes, most of which carry little heat, the phonons' widths are on average 11.9% of their frequencies, and would be 5.0% without four-phonon scattering. Four-phonon collisions make 35% of the scattering of those that carry the heat.", "Half of the heat is carried by phonons below 126 cm⁻¹, and nine tenths below 275, in a spectrum that reaches 366. Half is carried by free paths of over 2.1 nm, in modes that hold 6.5% of the heat capacity. Half is carried by phonons that are faster than 2.4 km/s, and half by those that live longer than 0.74 ps. These medians follow whichever modes still carry the heat, so more scattering can raise them. Those figures are of the mean over directions. In the worst one, half of the heat is carried by modes that hold 0.13% of the heat capacity, and the carriers' velocities have a median component that way of 1.9 km/s, and their lifetimes a median of 6.4 ps. In the best, those are 4.0%, 2.0 km/s and 0.71 ps.", "By frequency, in steps of 50 cm⁻¹ from zero, the shares of the heat are 29, 8, 26, 17, 6 and 10%, with 4% above 300. By branch, counted from the lowest at each wavevector, the first 6 carry 4, 11, 11, 1, 3 and 1%, and the other 18 together 70%.", "These are the 8 modes with the largest shares of the heat on this mesh of 1,445 wavevectors, each with its number of equivalent wavevectors, its frequency, speed and lifetime, and their joint share: branch 3 at q = (1/17, 0, 0), ×6, 23 cm⁻¹, 3.2 km/s, 20 ps, 4.2%; branch 3 at q = (0, 0, 1/5), ×2, 19 cm⁻¹, 4.3 km/s, 33 ps, 3.1%; branch 2 at q = (1/17, 0, 0), ×6, 14 cm⁻¹, 2.1 km/s, 34 ps, 3.1%; branch 2 at q = (1/17, 0, 1/5), ×12, 18 cm⁻¹, 2.1 km/s, 20 ps, 2.7%; branch 3 at q = (1/17, 0, 1/5), ×12, 29 cm⁻¹, 3.2 km/s, 6.4 ps, 2.1%; branch 1 at q = (1/17, 0, 1/5), ×12, 17 cm⁻¹, 2.0 km/s, 8.6 ps, 1.1%; branch 1 at q = (1/17, 0, 0), ×6, 14 cm⁻¹, 2.0 km/s, 9.8 ps, 0.8%; branch 2 at q = (1/17, 1/17, 0), ×6, 23 cm⁻¹, 1.6 km/s, 20 ps, 0.8%. The modes nearest Γ also stand for the longer waves that the mesh misses, so their shares, and those of the lowest frequencies, depend on the mesh. The four-phonon rates are sampled at random, so the lifetime and share of a mode that is scattered mostly that way can be far off.", "It would be 63% higher without four-phonon scattering, the same with one isotope of each element, and 1% higher by relaxation times. Tunnelling between modes gives 18% of it, or 0.20 W/(m K), which is left out of the shares of the heat above. Our own correction for the longest sound waves, which phono3py's mesh samples poorly, gives 6% of the conductivity. In grains of 100 nm, whose walls scatter every phonon, it is 1.02 W/(m K), or 92% as much. Of the heat in those grains, tunnelling aside, half is carried below 134 cm⁻¹ and nine tenths below 280, and the lowest three branches carry 18%. With the bulk crystal's tunnelling, the conductivity within such a grain is 1.31 W/(m K) along a, 1.31 along b and 0.43 along c. Tunnelling isn't calculated again for the mean values without four-phonon scattering, with one isotope of each element and in grains, but is held at 0.20 W/(m K).", "By the fitted force constants, the lowest optical mode at Γ is 33 cm⁻¹, moving the atoms mostly perpendicular to c, with 100% of its kinetic energy on Tl; and the lowest mode of the waves that double the cell, at A, is 23 cm⁻¹, moving the atoms mostly perpendicular to c, with 76% of its kinetic energy on Tl, 14% on S and 10% on Sc. Under 40 cm⁻¹ the fit can be off by tens of cm⁻¹, and can hide a weak instability.", "At 600 K its phonons are strongly damped. Heat then also shifts their frequencies, which is left out, and can change the value by a third or more.", "A separate calculation of its harmonic spectrum, by frozen waves, found no imaginary mode at its own wavevectors.", "The remaining notes are on the crystal's structure and ground state.", "Without spin–orbit coupling, a narrow gap in r²SCAN of a compound of Sb, Te, Hg or Tl can be too wide as well as too narrow."]}, "run_times": {"this_property": ["Drawing of randomly displaced supercells: 1 s on 4 vCPUs (Intel Xeon).", "r²SCAN single point, 62 runs: from 6 s (40 atoms, 10 k-points) to 21 s (40 atoms, 12 k-points) on 16 vCPUs (AMD EPYC), summing to 13 min.", "r²SCAN single point, 20 runs: from 17 s (40 atoms, 5 k-points) to 29 s (24 atoms, 20 k-points) on 4 vCPUs (AMD EPYC), summing to 7.8 min.", "r²SCAN DFPT permittivity and Born charges with their ground state (8 atoms, 98 k-points, further k-points of its own for the field's response): 39 s on 4 vCPUs (AMD EPYC).", "phono3py and FourPhonon, phonon Boltzmann transport with three-phonon scattering and randomly sampled four-phonon processes, after a fit of force constants to given forces (8 atoms, 1,445 three-phonon q-points): 5.6 min on 16 vCPUs (AMD EPYC).", "Together these used 5.6 vCPU-hours."]}}